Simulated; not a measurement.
{"material": "AlN with Li on 16.7% of the cation sites and Ta on 16.7% of the cation sites, stress-free", "wanted": "its permittivity, stiffness and piezoelectric constants", "series": ["AlN with 8 Li on cation sites and 8 X on cation sites, in a cell of 48 formula units, stress-free: the element X changes", "AlN with n Li on cation sites and n Ta on cation sites, in a cell of 48 formula units, stress-free: the number n changes"], "method": "Plane-wave PAW DFT in our DFT code, at 0 K, in a neutral periodic cell of 48 formula units, Al32Li8Ta8N48, with a smooth cutoff centred at 570 eV (510 in HSE06). Structures were searched with the learned potential PET-MAD, and relaxed on the forces of r²SCAN+rVV10. The cations are in one fixed quasi-random arrangement. The cell's a and c are relaxed, and it keeps its hexagonal shape. Values in r²SCAN, PBEsol, LDA and HSE06 are each relaxed again in that functional, on its own lattice. Gaps are between the last filled and the first empty level on four k-points that include Γ, after a search for lower electronic states. Optical permittivities and Born charges are by perturbation theory, on k-points that our DFT code refines. The ions' harmonic response, the stiffness and the Berry phases are by finite differences on the k-point (¼, ¼, ¼), and in HSE06 on those four points.", "definitions": "Permittivities are relative and at fixed strain, stiffnesses are at fixed field, and piezoelectric constants are the proper ones. All are those of one domain, with no part from moving walls, hopping defects or a change of phase. Axis 3 is c, from a cation to the anion that it bonds along c, and the tensors are averaged about it. d33f = e33/C33 and e31f = e31 − e33·C13/C33 are a clamped film's, kt² = e33²/(e33² + ε₀·ε33·C33), and the sound speed is the longitudinal one at open circuit. The effective polar frequency is that at which one vibration with all the Born charges' strength would give the ions' part of the permittivity. The shifts are means along axis 3, for a field or a strain along it, and linearity is tested only there. Coordinations are Hoppe's effective ones.", "known_errors": ["Mean errors of r²SCAN+rVV10 against measurements at room temperature, with marks that were set beforehand: undoped wurtzites' stiffness, 5% on 15 values (mark 10%); undoped wurtzites' piezoelectric constants, 17% on 6 values (mark 20%); undoped wurtzites' static permittivity, 8% on 5 values (mark 15%); AlScN's stiffness, 5% on 14 values (mark 10%) and 8% on 6 changes with doping (mark 50%); AlScN's piezoelectric constants e, 10% on 11 values (mark 20%) and 22% on 2 changes with doping (mark 50%); AlScN's piezoelectric constants d, 13% on 7 values (mark 30%); d33 in wurtzite alloys other than AlScN, 57% on 4 values (mark 30%), which misses; their gain in d33, 37% on 6 changes with doping (mark 50%); AlN alloys' coupling, 36% on 7 values (mark 30%) and 65% on 2 changes with doping (mark 50%), which misses; AlN alloys' sound speed, 6% on 5 values (mark 7%) and 20% on 3 changes with doping (mark 50%); AlN alloys' static permittivity, 19% on 8 values (mark 20%); wurtzites' optical permittivity, 12% on 11 values (mark 10%) and 37% on 5 changes with doping (mark 50%), which misses.", "For AlN and its alloys alone, the sizes were off by these amounts: static permittivity −35 to +15% (9 values); constants e −13 to +24% (14 values); constants d −22 to +28% (9 values); coupling −4 to +94% (7 values); stiffness −16 to +14% (19 values); optical permittivity −6 to −3% (3 values).", "Most alloys' measured values are films' or resonators', and laboratories differ by up to about half, so that error may not all be the method's. Strained films, GaN's piezoelectric constants and hosts other than AlN, GaN and ZnO weren't checked against measurements.", "Against denser k-meshes, in three alloys, the semilocal permittivities, stiffnesses and e33 moved by 0.2% at most, and the shears' e by under 2%.", "In 8 polar cells VASP, along our DFT code's patterns of shifts, differed on average by 12.6% in the ions' part of ε33, 1.2% in e33 and 0.3% in C33.", "In 12 nitride alloys, the standard deviation between two or three quasi-random arrangements was 0 to 8% in e33, 1 to 12% in d33f and 0 to 5% in ε33."], "doubts": ["Some of these results are doubtful; see the notes after them."], "phases": {"wurtzite": {"static_permittivity_33": {"r²SCAN+rVV10": 21.54, "r²SCAN": 22.15, "PBEsol": 24.57, "LDA": 31.23, "HSE06": 22.06}, "static_permittivity_11": {"r²SCAN+rVV10": 10.29, "r²SCAN": 10.31, "PBEsol": 11.03, "LDA": 10.79, "HSE06": 10.09}, "optical_permittivity_33": {"r²SCAN+rVV10": 5.7, "r²SCAN": 5.66, "PBEsol": 6.39, "LDA": 6.33, "HSE06": 5.32}, "optical_permittivity_11": {"r²SCAN+rVV10": 5.25, "r²SCAN": 5.21, "PBEsol": 5.82, "LDA": 5.78, "HSE06": 4.94}, "e33_C_per_m2": {"r²SCAN+rVV10": 3.46, "r²SCAN": 3.31, "PBEsol": 4.28, "LDA": 4.2, "HSE06": 3.54}, "e31_C_per_m2": {"r²SCAN+rVV10": -0.51, "r²SCAN": -0.44, "PBEsol": -0.69, "LDA": -1.01, "HSE06": -0.5}, "e15_C_per_m2": {"r²SCAN+rVV10": -0.11, "r²SCAN": -0.09, "PBEsol": -0.12, "LDA": -0.12, "HSE06": -0.09}, "d33_pm_per_V": {"r²SCAN+rVV10": 33.8, "r²SCAN": 29.8, "PBEsol": 94.0, "LDA": 131.5, "HSE06": 36.7}, "d31_pm_per_V": {"r²SCAN+rVV10": -10.1, "r²SCAN": -8.7, "PBEsol": -29.4, "LDA": -43.7, "HSE06": -10.9}, "d15_pm_per_V": {"r²SCAN+rVV10": -1.0, "r²SCAN": -0.9, "PBEsol": -1.3, "LDA": -1.1, "HSE06": -0.9}, "d33f_pm_per_V": {"r²SCAN+rVV10": 20.42, "r²SCAN": 19.15, "PBEsol": 35.99, "LDA": 34.65, "HSE06": 21.77}, "e31f_C_per_m2": {"r²SCAN+rVV10": -2.79, "r²SCAN": -2.47, "PBEsol": -4.92, "LDA": -5.66, "HSE06": -2.92}, "thickness_coupling_kt2_percent": {"r²SCAN+rVV10": 27.0, "r²SCAN": 24.5, "PBEsol": 41.5, "LDA": 34.5, "HSE06": 28.3}, "C33_GPa": {"r²SCAN+rVV10": 169, "r²SCAN": 173, "PBEsol": 119, "LDA": 121, "HSE06": 163}, "C11_GPa": {"r²SCAN+rVV10": 285, "r²SCAN": 283, "PBEsol": 266, "LDA": 282, "HSE06": 285}, "C12_GPa": {"r²SCAN+rVV10": 138, "r²SCAN": 133, "PBEsol": 134, "LDA": 145, "HSE06": 136}, "C13_GPa": {"r²SCAN+rVV10": 112, "r²SCAN": 106, "PBEsol": 118, "LDA": 134, "HSE06": 111}, "C44_GPa": {"r²SCAN+rVV10": 103, "r²SCAN": 102, "PBEsol": 99, "LDA": 108, "HSE06": 105}, "sound_speed_along_c_km_per_s": {"r²SCAN+rVV10": 6.93, "r²SCAN": 6.91, "PBEsol": 6.49, "LDA": 6.09, "HSE06": 6.85}, "gap_eV": {"r²SCAN+rVV10": 0.99, "r²SCAN": 0.98, "PBEsol": 0.81, "LDA": 0.89, "HSE06": 1.83}, "lattice_constants_A": {"r²SCAN+rVV10": [3.219, 4.845], "r²SCAN": [3.222, 4.868], "PBEsol": [3.237, 4.792], "LDA": [3.225, 4.684], "HSE06": [3.224, 4.833]}, "what_explains_them_in_r²SCAN+rVV10": {"c_over_a": 1.505, "mean_u": 0.4007, "least_and_most_buckling_of_a_column_A": [0.3, 0.59], "volume_per_cation_site_A3": 21.74, "density_g_per_cm3": 4.835, "by_element": {"Al": {"coordination": 3.9, "bond_A": 1.888, "bader_charge_e": 2.5, "born_charge_11_33_e": [2.65, 2.88], "shift_against_N_pm_per_MV_per_cm": 0.41, "shift_against_N_pm_per_percent_of_strain": 1.51}, "Li": {"coordination": 3.8, "bond_A": 2.028, "bader_charge_e": 0.87, "born_charge_11_33_e": [0.91, 0.99], "shift_against_N_pm_per_MV_per_cm": 0.61, "shift_against_N_pm_per_percent_of_strain": 1.41}, "Ta": {"coordination": 4.0, "bond_A": 1.967, "bader_charge_e": 2.54, "born_charge_11_33_e": [4.23, 5.38], "shift_against_N_pm_per_MV_per_cm": 1.01, "shift_against_N_pm_per_percent_of_strain": 2.05}, "N": {"coordination": 3.8, "bond_A": 1.921, "bader_charge_e": -2.23, "born_charge_11_33_e": [-2.62, -2.98]}}, "largest_shear_stress_that_the_held_shape_leaves_GPa": 1.2, "effective_polar_frequency_11_33_per_cm": [581, 367], "ions'_part_of_the_permittivity_33": {"linear": 15.84, "between fields of ±1 MV/cm": 15.81}, "with_the_ions_clamped": {"e33_C_per_m2": -0.31, "C33_GPa": 407}, "ions'_part_of_e33_C_per_m2": {"linear": 3.77, "between strains of ±0.5%": 3.79}}}}, "changes": {"from": "AlN, stress-free", "the wurtzite phase's static permittivity along c": {"r²SCAN+rVV10": 12.39, "r²SCAN": 12.98, "PBEsol": 14.78, "LDA": 21.7, "HSE06": 12.91, "methods_agree_on_the_sign": "yes"}, "the wurtzite phase's e33, in C/m²": {"r²SCAN+rVV10": 1.95, "r²SCAN": 1.85, "PBEsol": 2.69, "LDA": 2.56, "HSE06": 2.01, "methods_agree_on_the_sign": "yes"}, "the wurtzite phase's d33 with its plane clamped, in pm/V": {"r²SCAN+rVV10": 16.5, "r²SCAN": 15.34, "PBEsol": 31.51, "LDA": 30.22, "HSE06": 17.75, "methods_agree_on_the_sign": "yes"}, "the wurtzite phase's thickness coupling kt², in %": {"r²SCAN+rVV10": 20.2, "r²SCAN": 18.1, "PBEsol": 33.9, "LDA": 26.6, "HSE06": 21.2, "methods_agree_on_the_sign": "yes"}, "the wurtzite phase's C33, in GPa": {"r²SCAN+rVV10": -215, "r²SCAN": -211, "PBEsol": -235, "LDA": -250, "HSE06": -218, "methods_agree_on_the_sign": "yes"}}, "r²SCAN+rVV10_structure_of_the_wurtzite_phase": {"cell_A": [[9.658, 0.0, 0.0], [0.0, 11.152, 0.0], [0.0, 0.0, 9.691]], "fractional_positions": {"Al": "0.9839 0.0037 0.0077; 0.1607 0.2376 0.0060; 0.0044 0.1593 0.2552; 0.9903 0.9973 0.5050; 0.1595 0.2479 0.5042; 0.9940 0.1690 0.7522; 0.1652 0.4059 0.7457; 0.0005 0.6733 0.2713; 0.1620 0.9258 0.2533; 0.9956 0.4984 0.5143; 0.9964 0.6709 0.7290; 0.1545 0.9461 0.7707; 0.3273 0.1708 0.2528; 0.4978 0.3976 0.2530; 0.4965 0.2462 0.5268; 0.3319 0.4930 0.0079; 0.5027 0.7559 0.9878; 0.4921 0.9277 0.2582; 0.5306 0.7432 0.5035; 0.5026 0.9120 0.7555; 0.8266 0.2340 0.9978; 0.6496 0.1581 0.2530; 0.6591 0.9927 0.4955; 0.8269 0.2356 0.5058; 0.6704 0.1534 0.7501; 0.8255 0.4089 0.7472; 0.6543 0.4914 0.9826; 0.8271 0.9232 0.2495; 0.6676 0.4991 0.5130; 0.8361 0.7515 0.5032; 0.6720 0.6680 0.7626; 0.8275 0.9182 0.7649", "Li": "0.1648 0.4046 0.2503; 0.3394 0.0027 0.0134; 0.3415 0.0300 0.4667; 0.3207 0.1578 0.7335; 0.5004 0.4223 0.7420; 0.3557 0.6498 0.7659; 0.6587 0.9885 0.0055; 0.8325 0.7602 0.9931", "Ta": "0.9964 0.4980 0.9825; 0.1667 0.7604 0.9613; 0.2741 0.8275 0.5651; 0.4888 0.2439 0.9420; 0.3310 0.6705 0.2321; 0.3253 0.4950 0.4959; 0.8370 0.4068 0.2489; 0.6756 0.6663 0.2161", "N": "0.9946 0.9993 0.2025; 0.1580 0.2385 0.1953; 0.9927 0.1623 0.4472; 0.1510 0.4181 0.4538; 0.9921 0.0057 0.6979; 0.1448 0.2522 0.6937; 0.9935 0.1686 0.9478; 0.1691 0.4135 0.9491; 0.9875 0.5125 0.1855; 0.1543 0.7535 0.1894; 0.9852 0.6540 0.4590; 0.1491 0.9076 0.4488; 0.9954 0.4967 0.7140; 0.1641 0.7633 0.7347; 0.0006 0.6626 0.9351; 0.1542 0.9297 0.9590; 0.3269 0.0028 0.2260; 0.4969 0.2448 0.1850; 0.3323 0.1995 0.4464; 0.5096 0.4140 0.4510; 0.3239 0.9636 0.6782; 0.5085 0.2416 0.7219; 0.3176 0.1679 0.9445; 0.4888 0.4208 0.9523; 0.3456 0.5001 0.2085; 0.5042 0.7594 0.1955; 0.3478 0.6725 0.4394; 0.4945 0.8975 0.4513; 0.3162 0.4947 0.6858; 0.5133 0.7454 0.6927; 0.3362 0.6612 0.9863; 0.4870 0.9058 0.9401; 0.6596 0.9974 0.2226; 0.8286 0.2401 0.1973; 0.6580 0.1659 0.4516; 0.8315 0.4083 0.4489; 0.6650 0.9943 0.6908; 0.8281 0.2472 0.6973; 0.6692 0.1634 0.9440; 0.8232 0.4065 0.9507; 0.6648 0.4832 0.1921; 0.8402 0.7535 0.2089; 0.6751 0.6551 0.4280; 0.8305 0.9128 0.4473; 0.6823 0.5087 0.7017; 0.8309 0.7523 0.6985; 0.6586 0.6556 0.9700; 0.8388 0.9214 0.9500"}}, "notes_on_the_results": {"doubts": ["The wurtzite phase's softest strain has a modulus of 69 GPa in r²SCAN+rVV10, 70 GPa in r²SCAN, 40 GPa in PBEsol, 28 GPa in LDA and 70 GPa in HSE06, so the constants d that involve it are uncertain.", "The methods disagree widely on the wurtzite phase's d33 with its plane clamped, in pm/V: from 19.15 to 35.99."]}, "run_times": ["one phase's search with PET-MAD, and its r²SCAN+rVV10 relaxations in our DFT code, 2 runs (96 atoms): 454 to 579 s each on 8 vCPUs (Intel Xeon).", "r²SCAN+rVV10 relaxations and responses to fields and strains, for 1 phase, in our DFT code (96 atoms): 1,198 s on 16 vCPUs (Intel Xeon).", "the phases relaxed again in r²SCAN, in our DFT code, with steps from PET-MAD (96 atoms): 51 s on 8 vCPUs (AMD EPYC).", "r²SCAN relaxations and responses to fields and strains, for 1 phase, in our DFT code (96 atoms): 950 s on 16 vCPUs (Intel Xeon).", "the phases relaxed again in PBEsol, in our DFT code, with steps from PET-MAD (96 atoms): 52 s on 8 vCPUs (AMD EPYC).", "PBEsol relaxations and responses to fields and strains, for 1 phase, in our DFT code (96 atoms): 682 s on 16 vCPUs (Intel Xeon).", "the phases relaxed again in LDA, in our DFT code, with steps from PET-MAD (96 atoms): 97 s on 8 vCPUs (Intel Xeon).", "LDA relaxations and responses to fields and strains, for 1 phase, in our DFT code (96 atoms): 1,069 s on 16 vCPUs (Intel Xeon).", "HSE06 relaxations and responses to fields and strains, for 1 phase, in our DFT code (96 atoms): 6,768 s on 16 vCPUs (Intel Xeon)."]}